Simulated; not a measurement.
{"material": "amorphous Ti₅₀Cu₂₉B₂₁", "nominal_atomic_percent": {"B": 21.0, "Cu": 29.0, "Ti": 50.0}, "how_its_cells_were_made": "The learned potential PET-MAD-S 1.6 cooled 6 melts of about 100 atoms (starting temperature 2900 to 3000 K) at 79 to 82 K/ps, with its pressure corrected to DFT's, to 45% of their starting temperature, and then to 300 K in a few ps. VASP, in r²SCAN at one k-point, without spin, then relaxed each glass's atoms and volume at 0 K. So fast a quench leaves more disorder than a real glass has, and the composition may really crystallise or unmix.", "cell": "Number 2 of 6. One cell's values scatter about the glass's.", "atoms_in_the_cell": {"B": 21, "Cu": 29, "Ti": 50}, "structure": {"method": "A learned potential's quench, relaxed in r²SCAN by VASP.", "cubic_cell_side_angstrom": 10.962, "positions_angstrom": {"B": [[1.17, 6.28, 7.86], [7.42, 2.91, 7.61], [10.15, 3.88, 4.75], [3.2, 8.45, 8.98], [2.06, 7.19, 0.77], [3.84, 0.59, 7.49], [10.36, 5.92, 7.45], [8.12, 1.83, 3.64], [10.16, 8.48, 5.0], [7.54, 10.29, 5.98], [3.46, 10.55, 1.5], [1.11, 6.83, 2.17], [10.7, 0.09, 6.94], [1.64, 3.25, 2.63], [7.16, 5.87, 9.89], [1.66, 7.95, 8.33], [2.31, 4.91, 7.89], [4.45, 0.7, 2.75], [9.17, 2.43, 4.89], [2.09, 2.46, 1.12], [6.24, 9.08, 10.33]], "Cu": [[8.19, 2.83, 1.15], [9.95, 1.27, 0.08], [10.81, 10.87, 2.4], [0.57, 7.82, 6.57], [7.06, 5.62, 5.31], [10.14, 9.57, 0.51], [4.05, 5.77, 0.52], [5.46, 9.14, 5.4], [10.76, 1.8, 8.41], [6.21, 7.1, 0.49], [5.83, 8.23, 2.83], [3.98, 1.45, 0.77], [8.35, 6.86, 7.3], [10.19, 4.01, 0.45], [2.36, 0.6, 5.85], [5.78, 0.32, 6.64], [3.37, 7.12, 2.48], [2.82, 9.08, 5.66], [7.97, 6.63, 3.08], [5.96, 7.21, 6.8], [4.32, 9.36, 7.47], [2.13, 2.86, 4.66], [9.1, 5.5, 9.23], [10.61, 7.57, 8.82], [6.16, 1.79, 10.78], [4.29, 4.88, 8.59], [5.32, 4.07, 4.29], [0.91, 2.54, 10.4], [1.44, 8.81, 10.24]], "Ti": [[6.87, 2.57, 5.48], [4.57, 10.68, 9.55], [5.42, 2.27, 8.27], [9.24, 3.96, 6.82], [3.22, 6.96, 6.97], [4.69, 6.78, 4.66], [8.43, 2.93, 9.55], [8.22, 7.94, 9.77], [5.78, 5.57, 2.45], [2.38, 2.46, 7.74], [5.77, 10.53, 1.24], [1.77, 10.18, 7.88], [6.16, 2.26, 2.5], [10.62, 5.28, 2.85], [8.39, 0.38, 1.9], [8.33, 5.57, 0.84], [5.22, 7.25, 9.21], [9.39, 9.25, 6.94], [0.91, 4.86, 6.11], [3.27, 3.37, 10.18], [3.82, 3.47, 2.29], [10.25, 10.36, 9.17], [0.17, 2.0, 5.88], [4.32, 1.56, 4.89], [6.68, 4.93, 7.84], [3.81, 9.63, 3.51], [10.76, 6.89, 0.32], [7.88, 8.75, 1.35], [0.39, 4.46, 9.0], [8.48, 1.01, 7.28], [10.44, 2.43, 2.84], [7.67, 10.9, 10.14], [7.8, 8.41, 4.78], [10.13, 8.14, 2.84], [0.72, 10.08, 4.76], [2.4, 5.14, 3.74], [1.6, 9.15, 1.93], [3.91, 4.36, 6.21], [9.26, 0.11, 4.68], [1.69, 0.31, 0.07], [5.93, 4.31, 10.81], [3.94, 8.57, 0.37], [8.19, 4.14, 3.58], [6.54, 10.95, 3.95], [1.67, 4.86, 0.98], [1.37, 7.45, 4.31], [6.84, 9.36, 7.95], [2.15, 0.96, 2.86], [9.67, 6.28, 5.17], [2.43, 6.38, 9.71]]}}, "density": {"method": "The volume that VASP's r²SCAN gave after the learned potential's quench.", "known_error": "Against 31 measured amorphous metals it was 3% high on average, and its root-mean-square error in a change was 9%.", "g_per_cm3": 5.63}, "resistivity": {"method": "Calculated by the Kubo–Greenwood formula, in r²SCAN without spin, by our plane-wave PAW DFT code, at 500 eV on a shifted 3×3×3 mesh. The formula's delta function is broadened to a half-width of 0.1 eV at 1/e of its height. The conductivity is averaged over the axes. The structure is VASP's relaxed one, with no thermal motion, so the temperature enters only by the Fermi function. Spin–orbit coupling, localisation beyond the cell, and a real sample's impurities, voids and surfaces are left out.", "known_error": "It narrowly missed our bar on 93 measured amorphous metals with under 40% of Mn, Fe and Co. It was about 10% low on average, and the root-mean-square error of the logarithm was 26% (32% among films), against 53% for one constant. By a split made afterwards, the 71 that are based on transition metals give 21% against 28%, with 83% of clearly different pairs in the right order, where our bar is 85%. All ten that measure over 300 µΩ cm came out at 0.4 to 0.7 of that. Only one of the 93 held nitrogen, and none was a boride or phosphide of an early transition metal.", "at_300_k_microohm_cm": 198.0, "at_other_broadenings_microohm_cm": {"0.05 eV": 208.0, "0.2 eV": 195.0, "0.4 eV": 195.0}, "notes_on_the_results": {"cautions": ["Among the checked alloys that were calculated at 100 to 200 µΩ cm, one constant did as well as this method (22%), so a small difference from another such alloy may not be real."]}}, "density_of_states": {"method": "Our sums over the same levels, in r²SCAN without spin, by our plane-wave PAW DFT code, each broadened by exp(−x²/s²) with s = 0.15 eV, and counting both spins.", "known_error": "It wasn't checked against measurements. A measured Sommerfeld coefficient is larger than the bare one, by the electrons' coupling to vibrations and spins.", "at_the_fermi_level_per_ev_and_atom": 0.81}, "run_times": ["r²SCAN ground state and Kubo–Greenwood sums in our DFT code (100 atoms): 203 s on 16 vCPUs (AMD EPYC)."]}